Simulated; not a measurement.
{"formula": "MnPSe3", "space_group": "P-1", "property": "relaxed structure and ground state", "method": {"name": "LDA", "program": "dft", "in_general": "The crystal is relaxed with density functional theory in a plane-wave PAW code, using LDA, the local density approximation, with spin. DFT starts from a learned potential's guess (PET-MAD or PET-OMat) where that lies near the starting structure, and from the starting structure too where the guess goes far. A few collinear magnetic orders are tried wherever a moment survives, and the relaxation keeps the starting symmetry unless such an order lowers it. All this is at 0 K, for perfectly ordered crystals, without zero-point energy, spin–orbit coupling, a Hubbard U or long-range dispersion forces.", "caveats": ["The ground state's runs didn't search the filling of the open d or f shell, so a state of lower energy, perhaps with a gap, may have been missed.", "Its PAW files were made for PBE, and in tests two programs' LDA formation energies typically differed by 0.01 eV per atom, and by 0.02 in oxides."]}, "caution": "Some of these results are doubtful; see the notes after them.", "values": {"volume_Å3_per_atom": 19.33, "density_g_per_cm3": 5.55, "formation_energy_eV_per_atom": -0.165, "band_gap_eV": 0.0, "magnetic_order": "antiferromagnetic", "net_spin_moment_μB_per_formula_unit": 0.0, "largest_atomic_spin_moment_μB": 1.74}, "structure": {"cell": {"a": 6.144, "b": 6.896, "c": 9.242, "alpha": 80.91, "beta": 89.55, "gamma": 89.3}, "sites": [["Mn", "2i", 0.2315, 0.0741, 0.4094], ["Mn", "2i", 0.2318, 0.41, 0.0829], ["P", "2i", 0.2584, 0.9317, 0.8406], ["P", "2i", 0.2652, 0.6829, 0.7159], ["Se", "2i", 0.0603, 0.7223, 0.0307], ["Se", "2i", 0.066, 0.1185, 0.6359], ["Se", "2i", 0.0846, 0.3945, 0.3245], ["Se", "2i", 0.3545, 0.076, 0.1618], ["Se", "2i", 0.4381, 0.4296, 0.8504], ["Se", "2i", 0.4412, 0.7754, 0.5042]], "relaxed_in": "LDA", "starting_structure": "a calculated one from the Materials Project", "before_relaxation": {"space_group": "R-3", "cell": {"a": 6.4, "c": 20.716}, "sites": [["Mn", "6c", 0, 0, 0.1676], ["P", "6c", 0, 0, 0.4464], ["Se", "18f", 0.0017, 0.3378, 0.2488]]}}, "notes_on_the_results": {"notes": ["Relaxed MnPSe₃: space group P-1, 20 atoms in the primitive cell, 19.33 Å³ per atom, 5.55 g/cm³", "The crystal began in space group R-3 with 10 atoms in the primitive cell, and lost some of that symmetry.", "Neighbours: Mn1 and Mn2 have 6 Se at 2.35 to 2.47 Å [MnSe₆ octahedron, angles 80 to 100°]. P1 and P2 have 1 P at 2.21 Å and 3 Se at 2.23 to 2.42 Å. Se1, Se2, Se3, Se4, Se5 and Se6 have 2 Mn at 2.35 to 2.47 Å and 1 P at 2.23 to 2.42 Å. The shortest Mn–Mn distance is 3.37 Å.", "The strongest bonds, judged by their lengths, form layers, and the shortest contact between those is P–Se at 3.34 Å.", "Formation energy: −0.165 eV per atom, from α-Mn (space group I-43m), black P (space group Cmce; measured enthalpies usually start from red P or else from white P, which lies higher) and trigonal Se (space group P3_121).", "Magnetism: antiferromagnetic, with no net moment. Spins are parallel out to 3.50 Å, and opposed in all of the Mn2–Mn2 pairs at 3.76 Å and in all of the Mn1–Mn1 pairs at 3.77 Å. The spins form (−1 1 1) layers 2.2 Å apart, two up and two down. The moments within atomic spheres, whose radii are about 0.4 of each atom's shortest bond and so grow with it, are Mn2 ±1.70, Mn1 ±1.74, Se3 ±0.04 μB.", "This is the lowest state found from 24 collinear starts. On the structure to which parallel spins first relaxed, rougher runs with fewer k-points give the states these energies in meV per Mn, by the share of Mn–Mn pairs that are opposed: none at 3.55 Å, all at 5.68 Å and all at 6.88 Å, −5.7; parallel, 0; this order (1/3 at 3.55 Å, all at 5.68 Å and 2/3 at 6.88 Å), +23; 1/3 at 3.55 Å, none at 5.68 Å and 2/3 at 6.88 Å, +24; all at 3.55 Å, none at 5.68 Å and none at 6.88 Å, +92. With each relaxed and with the full k-points, this state lies 6.4 meV per Mn below parallel spins. The order that is lowest in the list ends 51 meV per Mn above this one. It seems to lack the change of structure that this one has. So that difference may be no coupling of the spins, and the pattern of the opposed spins is in doubt. The list leaves out further states, from +24 up.", "This order ends lower than in the list, after a relaxation that strains the crystal by up to 2.6% and shifts atoms by up to 0.53 Å.", "Parallel spins gain 52 meV per Mn on leaving the crystal's symmetry, under which the electrons share a degenerate level's orbitals equally. That comes from filling some of those orbitals rather than others, together with the distortion, and mostly from the filling if the atoms hardly move. The comparison of the orders allows for it.", "Band gap (LDA): none, so it is a metal. The density of states at the Fermi level, averaged over about 0.1 eV, is 0.79 per eV per atom."], "on_the_method": {"caveats": ["The order that is lowest in the list ends 51 meV per Mn above this one. It seems to lack the change of structure that this one has. So that difference may be no coupling of the spins, and the pattern of the opposed spins is in doubt."]}}, "run_times": {"this_calculation": ["LDA single point, 16 runs (10 atoms): from 5 s (4×4×4 k-mesh, spin-polarised, light settings) to 16 s (196 k-points, spin-polarised, light settings) on 4 vCPUs (AMD EPYC), summing to 2.8 min.", "LDA single point, 16 runs (spin-polarised, light settings): from 6 s (20 atoms, 98 k-points) to 79 s (40 atoms, 64 k-points) on 16 vCPUs, summing to 6.1 min.", "LDA relaxation, 20 runs (spin-polarised): from 9 s (10 atoms, 200 k-points, 2 steps) to 4.0 min (40 atoms, 48 k-points, 13 steps) on 16 vCPUs, summing to 20 min.", "LDA single point with band energies (40 atoms, 128 k-points, bands at 196 k-points, spin-polarised): 4.6 min on 16 vCPUs (Intel Xeon).", "Together these used 8.3 vCPU-hours."]}}